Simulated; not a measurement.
{"title": "Diffusion of Li through Ru₂Al₃, by Al vacancies", "series": ["Guests in Ru₂Al₃, on the Al site", "Li in intermetallic compounds, on a host atom's site"], "method": "Plane-wave PAW DFT in our DFT code, in a neutral periodic cell of the ideal crystal, of fixed size, at 0 K, with no zero-point energy or spin–orbit coupling. The learned potential PET-MAD-S 1.6 proposed starting structures, and gives none of the values. r²SCAN relaxed them with quicker settings: a 2×2×2 k-mesh, a smearing of 0.2 eV, coarser grids, larger cores for a host's late metals, and plane waves that fade out around 390 eV. r²SCAN's energies are single points at those structures, on a 5×5×5 mesh (interpolated from a coarser one) with that cutoff at 450 eV and a search for lower electronic and magnetic states, and are extrapolated from a smearing of 0.1 eV to none. PBEsol, RPBE and optB86b-vdW gave single points on the coarse mesh, with spin only where r²SCAN has moments and with those structures stretched to each one's own lattice, and take r²SCAN's correction for the mesh.", "search": "The potential found 26 forms and tried 106 paths between them. r²SCAN then made 29 relaxations, screened the saddles that could matter by single points, and made 6 climbing-image elastic bands, from bent starts. No saddle's vibrations were calculated. The search allows one vacancy, within 5.0 Å of the guest, and at most one host atom on a wrong site, so it leaves out clusters of vacancies. This is diffusion through the perfect lattice, while in a real film grain boundaries are often much faster.", "definitions": "The migration barrier is the highest saddle of the lowest path found on which the guest can travel without end, over the defect's lowest form. The pair has to travel as a whole, so the vacancy must also get round the guest, or leave it and come back. A binding energy is positive where the two attract. The activation energies are the highest saddle over the lone guest on its site, with and without the cost of making the vacancy, and hold at low temperature while few guests are paired. But where a vacancy costs less than the binding energy, most guests on these sites are paired in equilibrium, so the one with equilibrium vacancies counts from the pair, and equals the migration barrier. Clusters aren't allowed for. A guest that prefers another sort of site has to pay that difference too. A removed host atom goes to a reservoir at either of two limits. Each is where the host meets that pure element (hexagonal close-packed Ru; face-centred cubic Al) or, if that comes first, where the other element's vacancies cost nothing. Each method has its own limits, which are named as in r²SCAN. These are outer bounds, which ignore antisites, the host's other compounds and any that the guest would form. A relaxation volume is by how much the defect would swell the crystal at a fixed shape (which the bulk modulus also assumes), and directions are on the conventional cell's three axes.", "known_errors": "Against measurements, the main method's activation energies with equilibrium vacancies, taken at a pure element's chemical potential or midway between the two and not at these records' narrower limits, were 51% off on average (2.25 eV, and at worst 101% too high, for Mo in MoSi₂) for 10 cases in TiC, ZrC, NbC, NiAl, MoSi₂, TiSi₂, CoSi₂ and TiN, and 9 were too high. That misses our mark for the values. The other functionals erred alike. The cell's size and the search's limits explain a part. The rest, which wasn't tested, is probably that real samples are off stoichiometry, and diffuse by clusters of defects or along boundaries. So diffusion in a real film may be many decades faster. The barrier wasn't checked apart from the other terms. In tests, a final mesh 1.6 times as dense moved 9 barriers by 0.01 eV on average (0.4% of their size, and 0.03 eV at most), and 21 vacancies' formation energies by 0.03 eV on average (1.4% of their size, and 0.13 eV at most). Cells of twice the size moved 14 barriers by 0.09 eV on average (3.0% of their size, and 0.39 eV at most), and 12 vacancies' formation energies by 0.07 eV on average (2.3% of their size, and 0.29 eV at most). VASP in our DFT code's place moved 7 barriers by 0.01 eV on average (0.3% of their size, and 0.02 eV at most), and 4 vacancies' formation energies by 0.01 eV on average (0.3% of their size, and 0.02 eV at most). The search can miss a lower path or form. Of 53 routes that a test searched again, twice as hard and with other potentials, 4 ended with a saddle or a resting form over 0.1 eV lower, and 2 with one that much higher, by up to 23% of the barrier. Binding energies are less sure in proportion. The denser mesh moved 7 of them by 0.03 eV on average (9% of their size, and 0.06 eV at most), and the larger cells moved 10 by 0.04 eV (10%, and 0.14 eV at most).", "doubts": ["Some of these results are doubtful; see the notes after them."], "host": {"name": "Ru₂Al₃", "structure": "Os₂Al₃ type", "space_group": "I4/mmm (139)", "r²SCAN lattice constants, Å": [3.077, 3.077, 14.287], "r²SCAN bulk modulus, GPa": 194, "supercell": "125 sites, at least 13.01 Å from their images", "formation energy, eV per atom": {"r²SCAN": -0.77, "PBEsol": -0.67, "RPBE": -0.67, "optB86b-vdW": -0.67}, "r²SCAN mean Bader charges, e": {"Ru": -2.96, "Al": 1.98}, "r²SCAN chemical potentials, in eV from the pure elements'": {"Ru-rich": {"Ru": 0.0, "Al": -1.28}, "Al-rich": {"Ru": -1.91, "Al": 0.0}}}, "values": {"migration barrier, eV": {"r²SCAN": 0.92, "PBEsol": 0.8, "RPBE": 0.78, "optB86b-vdW": 0.76}, "vacancy's formation energy, eV": {"against pure Al": {"r²SCAN": 3.28, "PBEsol": 3.15, "RPBE": 2.89, "optB86b-vdW": 2.98}, "Ru-rich": {"r²SCAN": 2.0, "PBEsol": 2.03, "RPBE": 1.77, "optB86b-vdW": 1.87}, "Al-rich": {"r²SCAN": 3.28, "PBEsol": 3.15, "RPBE": 2.89, "optB86b-vdW": 2.98}}, "activation energy with equilibrium vacancies, eV": {"Ru-rich": {"r²SCAN": 2.98, "PBEsol": 2.92, "RPBE": 2.63, "optB86b-vdW": 2.73}, "Al-rich": {"r²SCAN": 4.26, "PBEsol": 4.04, "RPBE": 3.75, "optB86b-vdW": 3.84}}, "binding energy of the lowest pair, eV": {"r²SCAN": -0.06, "PBEsol": -0.09, "RPBE": -0.07, "optB86b-vdW": -0.1}, "activation energy at a fixed concentration of vacancies, eV": {"r²SCAN": 0.98, "PBEsol": 0.89, "RPBE": 0.85, "optB86b-vdW": 0.86}, "the path's highest hop that moves the guest": {"in which": "the guest moves 2.27 Å", "its top over the lowest pair, eV": {"r²SCAN": 0.31, "PBEsol": 0.28, "RPBE": 0.27, "optB86b-vdW": 0.28}}, "directions": "That barrier is for travel within the (0 0 1) plane or any equivalent. A vacancy that goes further than 5.0 Å from the guest wasn't tried, and might open more directions at that barrier.", "migration barrier in all three dimensions (an upper bound), eV": {"r²SCAN": 2.9, "PBEsol": 2.66, "RPBE": 2.55, "optB86b-vdW": 2.59}, "agreement": "r²SCAN, PBEsol, RPBE and optB86b-vdW put the migration barrier from 0.76 to 0.92 eV, a spread of 17% of r²SCAN's value."}, "rates": {"about": "Each is log₁₀ of a rate in s⁻¹, as ν exp(−E/kT) with that functional's energy. ν is 5.3 THz, the frequency in a sine-shaped well of the limiting hop's r²SCAN height, length and mass. That leaves out the entropy and the number of equivalent hops, which can add two or more decades, and an error of 0.1 eV is 0.75 decades at 400 °C.", "one pair's passages over the highest saddle": {"100 °C": {"r²SCAN": 0.2, "PBEsol": 2.0, "RPBE": 2.2, "optB86b-vdW": 2.5}, "400 °C": {"r²SCAN": 5.8, "PBEsol": 6.8, "RPBE": 6.9, "optB86b-vdW": 7.1}, "800 °C": {"r²SCAN": 8.4, "PBEsol": 9.0, "RPBE": 9.1, "optB86b-vdW": 9.2}}}, "the lowest form, in r²SCAN": {"form": "The guest is on a site of Al, 0.22 Å from its centre. Empty site: Al (2.5 Å from the guest).", "guest's nearest atoms' distances, Å": {"Ru": [2.57, 2.57, 2.59, 2.74, 2.9], "Al": [2.61, 2.61, 2.7, 2.82, 2.82, 2.87, 3.18, 3.18]}, "guest's Bader charge, e": 0.84, "guest's Bader volume, Å³": 3.0, "guest's moment, μB": 0.0, "relaxation volume, Å³": -7.2, "atoms around the guest (x y z from it, Å)": "Ru -1.41 -1.65 1.39; Ru 1.65 1.41 1.39; Ru -1.42 1.42 1.64; Al -1.37 -1.64 -1.51; Al 1.64 1.37 -1.51; Al 1.59 -1.59 -1.48; Ru 1.67 -1.67 1.38; Al -2.82 -0.05 0.09; Al 0.05 2.82 0.09; Al 0.18 -0.18 2.86; Ru 0.10 -0.10 -2.90; Al 0.13 -3.18 0.13; Al 3.18 -0.13 0.13"}, "the highest saddle, in r²SCAN": {"on a hop in which": "an atom of Al moves 2.44 Å", "that atom's nearest atoms' distances, Å": {"Ru": [2.45, 2.49, 2.99, 3.12, 3.13, 3.15], "Li": [2.52], "Al": [2.56, 2.61, 2.65, 3.12]}, "guest's nearest atoms' distances, Å": {"Ru": [2.5, 2.53, 2.55, 2.68, 2.88], "Al": [2.52, 2.59, 2.59, 2.77, 2.78, 2.91, 2.95, 3.06]}, "guest's Bader charge, e": 0.83, "guest's Bader volume, Å³": 2.8, "guest's moment, μB": 0.0, "relaxation volume, Å³": -8.0, "atoms around the guest (x y z from it, Å)": "Ru -1.46 -1.53 1.33; Al 2.30 -0.73 -0.74; Ru 1.68 1.46 1.20; Ru -1.47 1.59 1.34; Al -1.43 -1.48 -1.57; Al -1.39 1.53 -1.56; Ru 1.64 -1.52 1.48; Al 1.62 1.60 -1.57; Al 0.06 0.06 2.78; Ru 0.15 0.00 -2.88; Al 0.19 -2.90 0.01; Al -2.95 0.03 0.06; Al 0.10 3.06 0.07"}, "path": {"about": "Energies here are r²SCAN's with the quicker settings, over form A, which is the lowest with the final ones. These hops can be repeated without end, and each round advances the guest by 1.54 Å along [0 1 0] on average.", "forms": {"A": {"energy, eV": 0.0, "form": "The guest is on a site of Al, 0.22 Å from its centre. Empty site: Al (2.5 Å from the guest)."}, "B": {"energy, eV": 0.13, "form": "The guest is on a site of Al, 0.1 Å from its centre. Empty site: Al (3.2 Å from the guest)."}}, "hops": [{"from": "A", "to": "B", "in which": "an atom of Al moves 2.44 Å", "top, eV": 0.94}, {"from": "B", "to": "A", "in which": "an atom of Al moves 2.44 Å", "top, eV": 0.94}, {"from": "A", "to": "A", "in which": "the guest moves 2.27 Å", "top, eV": 0.3}]}, "notes_on_the_results": {"doubts": ["A host atom's hop limits the path, and atoms can take wrong sites well under its top. Cycles with two host atoms on wrong sites weren't tried, so the barrier is an upper bound."]}, "run_times": ["r²SCAN relaxation of the perfect supercell, in our DFT code (125 atoms): 48 s on 16 vCPUs (AMD EPYC).", "r²SCAN single points at the full cutoff, on the fine mesh with a search for lower electronic states, and on the coarse mesh, in our DFT code, 9 runs (124 to 125 atoms): 29 to 39 s each on one H100.", "single points in PBEsol, RPBE, optB86b-vdW, in our DFT code, 4 runs (124 to 125 atoms): 10 to 40 s each on one H100.", "relaxations of a reference crystal or molecule in each functional, in our DFT code, 8 runs (1 to 5 atoms): 5 to 53 s each on 8 vCPUs (AMD EPYC, Intel Xeon).", "a search for forms and paths with the learned potential PET-MAD-S 1.6, which only proposes structures (124 atoms): 1,329 s on 8 vCPUs (AMD EPYC).", "a stretch of the search for the lowest path, which is many r²SCAN relaxations and elastic bands, in our DFT code (124 atoms): 155 s on one H100.", "a search for single sites' forms with the learned potential PET-MAD-S 1.6, which only proposes structures, 2 runs (124 to 125 atoms): 168 to 643 s each on 4 vCPUs (AMD EPYC).", "r²SCAN relaxations of one site, in our DFT code, 2 runs (124 to 125 atoms): 68 to 258 s each on 8 vCPUs (AMD EPYC)."]}